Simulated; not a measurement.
{"what": "the O 1s, Ti 2p and N 1s XPS lines at a defect", "defect": "interstitial O", "place": "2.3 Å inside the electrode from interface 1", "stack": "monoclinic HfO₂(010) between TiN(001) electrodes", "series": ["XPS lines: Interstitial O, in a stack of monoclinic HfO₂(010) between TiN(001) electrodes, by its depth", "XPS lines: Interstitial O inside the electrode, for monoclinic HfO₂ between electrodes, by the electrode"], "model": "The clean cell has 288 atoms and an area of 107 Å², with sides of 10.6 and 10.7 Å. It repeats the electrode and the oxide with no vacuum, so it's a shorted capacitor with two interfaces, whose outer planes of metal are 21.5 Å apart. The electrode is 5 atomic planes of rock-salt TiN(001). It's strained by +2.5% and −3.0% in the plane, to fit the oxide, which has r²SCAN's lattice. The oxide has its exact formula, with no further oxygen for the electrode. From interface 1 to 2, its planes of 8 cations have 12, 12, 16, 16, 16, 16, 13 and 11 O atoms before, between and after them. The electrode has drawn O outwards, so that the oxide's outer layers are rebuilt and have O vacancies of their own. The learned potential PET-MAD annealed its faces from 2200 K, with springs that kept the electrode whole and the layers from mixing. r²SCAN took the lowest of 3 such stacks, tried 14 local disturbances on it (none of the last round lowered it by over 0.06 eV), and relaxed its atoms and period. It is one model, and a real interface has many structures. ", "method": "XPS binding energies by ΔSCF in VASP 6.6.1, with plane waves to 420 eV and PAW potentials, in the meta-GGA r²SCAN, the meta-GGA LAK and the GGA PBEsol, each self-consistent. A binding energy is the total energy with one core electron taken from one atom, less the ground state's, with the atoms held. The valence electrons relax about the hole. The hole is spherical and has no spin, and the other core electrons are frozen, so there are no multiplets, spin–orbit splittings, satellites or widths. The structures were relaxed beforehand in our DFT code's r²SCAN. The runs have the one k-point (¼, ¼, 0), 0.2 eV of Gaussian smearing and no spin. The electron goes to the Fermi level, so the cell stays neutral. The hole's periodic images are removed by this study's own model of a Gaussian charge between grounded plates, with the oxide's calculated optical permittivity. The metal's electrons screen the hole, partly on its own atom, whose gain is counted in the bands within about 1 eV of the Fermi level. Holes are made only in the metal and within about 5.5 Å of it, since in so small a cell a further one and its images can pull the oxide's conduction band down to the Fermi level. The defect has the lowest form that a search found near its site, from starts that were built by rule or proposed by learned potentials. It's named as it was built, and its bonds show what it became. Only a few of the added and near atoms have a hole. Most near ones were picked for a bond to an added atom or for the largest change of their potential in our DFT code, so they aren't typical. The Fermi level sets its charge. Its own images are removed by that model too, with the static permittivity and a charge that is fitted to the far atoms' levels. The PAW files are Hf_sv_GW, N, O and Ti_sv. Where mixing didn't settle, a run went on by direct minimisation, and any error from FEXCP is that first try's.", "known_errors": "Against measurements, this study's HSE06 values (r²SCAN's at metals) were off on average by 0.32 eV (28.4%) in 55 shifts of atoms at interfaces or defects (with the right sign in 50 of the 51 of 0.3 eV or more), 0.33 eV (12.1%) in 16 shifts between layers (with the right sign in 16 of the 16 of 0.3 eV or more) and 0.42 eV (42% of a typical shift of 1 eV) in 38 lines counted from another element's or from a metal's Fermi level. Our marks are 25% with nine right signs in ten for each of the first two groups, and 0.5 eV for the third. By those, the first misses. Without GeO₂'s values, whose miss led us to change Ge's PAW file, the first group was 0.29 eV (26.6%) off, and the first misses. 49 more measured values have no calculated one. A measured peak's assignment to a bonding is itself often inferred, and some were measured on another shell, as Ga's and Ge's 3d. Of the shifts in the first two groups, O's 12 were 0.50 eV (32.1%) off. As a test of the frozen core, HSE06's shifts between gas molecules were set against all-electron ΔSCF in PySCF: O 1s was, on average over 15 shifts, 0.02 eV (1%) off; Ti 2p was, in one shift, 0.29 eV (7%) too large; N 1s was, on average over 5 shifts, 0.07 eV (2%) off. The oxide's binding energies include this model's interface dipole, and are probably too high: against 18 measurements, such stacks' barriers for electrons in our DFT code's HSE06 were 0.8 eV off on average (25%) with oxidised interfaces and 1.3 eV (42%) with stoichiometric ones, mostly too low. In r²SCAN, in two stacks on Ru, a 4 × 4 mesh of k-points lowered the metal's line by 0.12 to 0.13 eV, which can be most of a metal atom's shift, and six of the oxide's by up to 0.06 eV (6% of a shift of 1 eV). In four stacks, twice the area moved eight of the oxide's lines by −0.07 to +0.12 eV. It raised most those whose hole draws part of an electron into the oxide, as happens where the barrier is low. ", "notes": ["With the defect, N81 lies 2.3 Å from its own site in the clean stack; the added O289 has taken the site of N81; 8 bonds beyond the defect's own atoms have formed or broken, so the changes include a rearrangement of the stack.", "The electrode has drawn O outwards, so that the oxide's outer layers are rebuilt and have O vacancies of their own. "], "conventions": "A shift is positive where the binding energy is higher, and counts from a layer's mean line in the clean stack: O 1s from that of the monoclinic HfO₂(010) and Ti 2p and N 1s from that of the electrode. A mean line is that of the layer's regular inner atoms, with their mean initial state and the mean screening of up to three of them. In the oxide they are those 3 to 5.5 Å from the metal, which screens them more than it would a thick film, and so unevenly that this zero is uncertain by a few tenths of an eV. A shift's initial-state part is that of the core's Kohn–Sham level in the ground state, and its final-state part is the rest, which comes from how the hole is screened. Each binding energy is calculated as a difference from the same line in a gas, and put on an absolute scale by the measured O 1s at 539.9 eV in H₂O (as given in Huang, J. Chem. Theory Comput., 20, 7990, 2024), Ti 2p₃/₂ at 465.4 eV in TiCl₄ (as given in Kahk, Faraday Discuss., 236, 364, 2022) and N 1s at 405.56 eV in NH₃ (as given in Huang, J. Chem. Theory Comput., 20, 7990, 2024). A shift uses no measured value. Bader charges are our DFT code's, in r²SCAN, without the hole. Atoms keep their numbers in the clean stack. A depth counts from the plane that divides two layers, which an interface's own atoms can lie on either side of. Added atoms follow the last. A change is an atom's binding energy with the defect, less its own in the clean stack. Places in Å count from the defect's centre, with z across the layers.", "mean_lines_of_the_clean_stack": [{"line": "Ti 2p", "layer": "electrode", "inner_atoms": 12, "of_which_a_hole_counts_in_the_mean": 1, "shift_eV": "the zero", "Ti 2p₃/₂ binding energy from the Fermi level, eV": {"r²SCAN": 455.09, "LAK": 454.97, "PBEsol": 455.52}, "standard_deviation_of_their_initial_state_shifts_in_PBEsol_eV": 0.02}, {"line": "N 1s", "layer": "electrode", "inner_atoms": 12, "of_which_a_hole_counts_in_the_mean": 1, "shift_eV": "the zero", "N 1s binding energy from the Fermi level, eV": {"r²SCAN": 397.03, "LAK": 396.97, "PBEsol": 397.26}, "standard_deviation_of_their_initial_state_shifts_in_PBEsol_eV": 0.03}, {"line": "O 1s", "layer": "monoclinic HfO₂(010)", "inner_atoms": 25, "of_which_a_hole_counts_in_the_mean": 3, "shift_eV": "the zero", "O 1s binding energy from the Fermi level, eV": {"r²SCAN": 531.34, "LAK": 531.37, "PBEsol": 531.31}, "standard_deviation_of_their_initial_state_shifts_in_PBEsol_eV": 0.31, "part of the line that is screening by the other layers, in the continuum model, eV": -0.27}], "the_same_atoms_in_the_clean_stack": [{"atom": "Ti93", "place": "2.1 Å into the electrode from the electrode's outer plane at interface 1", "bonds_angstrom": {"N81": 2.086, "N60": 2.106, "N80": 2.108, "N108": 2.117, "N89": 2.119, "N90": 2.125}, "bader_charge": 1.82, "Ti 2p shift, eV": {"r²SCAN": -0.19, "LAK": -0.2, "PBEsol": -0.18}, "parts_of_PBEsol's_shift_eV": {"initial_state": -0.19, "final_state": 0.01}, "Ti 2p₃/₂ binding energy from the Fermi level, eV": {"r²SCAN": 454.9, "LAK": 454.77, "PBEsol": 455.34}}, {"atom": "N81", "place": "2.1 Å into the electrode from the electrode's outer plane at interface 1", "bonds_angstrom": {"Ti93": 2.086, "Ti87": 2.086, "Ti86": 2.101, "Ti94": 2.102, "Ti65": 2.181, "Ti113": 2.229}, "bader_charge": -1.82, "N 1s shift, eV": {"r²SCAN": 0.03, "LAK": 0.02, "PBEsol": 0.03}, "parts_of_PBEsol's_shift_eV": {"initial_state": 0.02, "final_state": 0.01}, "N 1s binding energy from the Fermi level, eV": {"r²SCAN": 397.06, "LAK": 396.99, "PBEsol": 397.29}}], "with_the_defect": [{"place": "2.3 Å into the electrode from the electrode's outer plane at interface 1", "new_bonds_angstrom": {"Ti65–O289": 2.09, "N81–N101": 1.4, "N81–Ti105": 2.13, "N81–Ti112": 2.04, "Ti86–O289": 2.22, "Ti87–O289": 2.16, "Ti93–O289": 2.14, "Ti94–O289": 2.16}, "broken_bonds_angstrom": {"Ti65–N81": 4.33, "N81–Ti87": 3.15, "N81–Ti93": 3.26, "N81–Ti94": 4.16, "Ti86–N101": 3.0}, "atoms_with_a_hole": [{"atom": "O289", "which": "added", "place": "2.3 Å into the electrode from the electrode's outer plane at interface 1", "bonds_angstrom": {"Ti65": 2.093, "Ti93": 2.139, "Ti94": 2.155, "Ti87": 2.16, "Ti86": 2.221}, "bader_charge": -1.4, "O 1s shift, eV": {"r²SCAN": -0.37, "LAK": -0.4, "PBEsol": -0.27}, "parts_of_PBEsol's_shift_eV": {"initial_state": 0.5, "final_state": -0.77}, "O 1s binding energy from the Fermi level, eV": {"r²SCAN": 530.97, "LAK": 530.97, "PBEsol": 531.05}}, {"atom": "Ti93", "which": "bonded to the added O", "place": "2.1 Å into the electrode from the electrode's outer plane at interface 1", "bonds_angstrom": {"N89": 2.054, "N60": 2.113, "N80": 2.114, "N90": 2.117, "N108": 2.126, "O289": 2.139}, "bader_charge": 1.83, "Ti 2p shift, eV": {"r²SCAN": -0.1, "LAK": -0.11, "PBEsol": -0.09}, "parts_of_PBEsol's_shift_eV": {"initial_state": -0.04, "final_state": -0.05}, "Ti 2p₃/₂ binding energy from the Fermi level, eV": {"r²SCAN": 454.99, "LAK": 454.86, "PBEsol": 455.43}, "change_eV": {"r²SCAN": 0.09, "LAK": 0.09, "PBEsol": 0.09}, "parts_of_PBEsol's_change_eV": {"initial_state": 0.15, "final_state": -0.06}}, {"atom": "N81", "which": "2.5 Å from the defect's centre", "place": "0.3 Å into the electrode from the electrode's outer plane at interface 1", "bonds_angstrom": {"N101": 1.395, "Ti113": 1.991, "Ti86": 2.008, "Ti112": 2.044, "Ti105": 2.129}, "bader_charge": -1.08, "N 1s shift, eV": {"r²SCAN": 1.0, "LAK": 0.97, "PBEsol": 0.98}, "parts_of_PBEsol's_shift_eV": {"initial_state": 0.68, "final_state": 0.3}, "N 1s binding energy from the Fermi level, eV": {"r²SCAN": 398.03, "LAK": 397.94, "PBEsol": 398.24}, "change_eV": {"r²SCAN": 0.97, "LAK": 0.95, "PBEsol": 0.95}, "parts_of_PBEsol's_change_eV": {"initial_state": 0.66, "final_state": 0.29}}], "near_atoms_angstrom": {"O289": [0.0, 0.0, 0.0], "Ti65": [0.0, 0.02, -2.09], "Ti93": [2.1, -0.4, 0.14], "Ti94": [-0.3, -2.13, 0.12], "Ti87": [-2.11, 0.46, 0.15], "Ti86": [0.31, 2.2, 0.04], "N81": [0.23, 1.56, 1.95], "Ti113": [-0.03, -0.2, 2.84], "N60": [2.05, -0.39, -1.97], "N61": [-0.31, -2.07, -1.97], "N82": [-2.36, -1.65, 0.12], "N54": [-2.05, 0.44, -1.99], "N80": [2.37, 1.7, 0.14], "N53": [0.31, 2.12, -2.01], "N90": [1.75, -2.49, 0.15], "N108": [2.02, -0.42, 2.26], "N109": [-0.3, -2.07, 2.24]}, "PBEsol's initial-state changes of the near atoms' lines, with no hole, eV": {"Ti65 2p": 0.0, "Ti93 2p": 0.15, "Ti94 2p": 0.09, "Ti87 2p": 0.12, "Ti86 2p": -0.07, "N81 1s": 0.66, "Ti113 2p": -0.07, "N60 1s": 0.04, "N61 1s": 0.04, "N82 1s": -0.02, "N54 1s": 0.04, "N80 1s": -0.07, "N53 1s": 0.04, "N90 1s": 0.08, "N108 1s": -0.03, "N109 1s": -0.02}}], "agreement_of_the_functionals_on_the_changes": {"margin": 0.1, "all methods": {"on_each_atom's_sign": {"agree": 1, "disagree": 0, "too_close_to_tell": 1}, "on_each_pair's_order": {"agree": 1, "disagree": 0}}, "LAK against r²SCAN": {"on_each_atom's_sign": {"agree": 1, "disagree": 0, "too_close_to_tell": 1}, "on_each_pair's_order": {"agree": 1, "disagree": 0}, "mean_difference": -0.01, "mean_absolute_difference_as_percent_of_the_mean_size": 1.9, "mean_absolute_difference_in_changes_between_atoms_as_percent_of_their_mean_size": 2.3}, "PBEsol against r²SCAN": {"on_each_atom's_sign": {"agree": 1, "disagree": 0, "too_close_to_tell": 1}, "on_each_pair's_order": {"agree": 1, "disagree": 0}, "mean_difference": -0.01, "mean_absolute_difference_as_percent_of_the_mean_size": 1.9, "mean_absolute_difference_in_changes_between_atoms_as_percent_of_their_mean_size": 2.3}}, "median minutes for one hole on 32 CPUs, with each functional starting from the last one's orbitals": {"PBEsol": 15.2, "r²SCAN": 11.4, "LAK": 21.8}, "run_times": ["single points of the ground state in VASP, in PBEsol, then r²SCAN, then LAK, 2 runs (288 to 289 atoms): 5,356 to 6,211 s each on 32 vCPUs (AMD EPYC).", "single points with a core hole in VASP, in PBEsol, then r²SCAN, then LAK, 10 runs (288 to 289 atoms): 1,522 to 18,322 s each on 32 vCPUs (AMD EPYC, Intel Xeon)."]}